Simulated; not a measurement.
{"formula": "HgGeF3", "space_group": "P-1", "property": "refractive index and optical absorption", "method": {"name": "r²SCAN+rVV10 by independent particles, moved to HSE06's gap, without excitons, local fields, phonons or spin–orbit coupling", "program": "dft", "known_error": "In our tests on 54 crystals with direct gaps over 1.2 eV, it missed the refractive index measured below the gap by 3% on average, while Abbe numbers were about a quarter too high, and absorption near the edge was often only half the measured."}, "notes": ["Local fields would lower the index and the absorption most for light polarised perpendicular to its chains. If p, d or f levels of Hg form a band edge, spin–orbit coupling mixes them, which can shrink the spread between polarisations.", "The onsets share the error of HSE06's gap. In our tests on 31 oxides and halides of Zn, Cd, Ga, In, Ge, Sn or Sb, HSE06's gap was nearly always narrower than the measured one, by 0.55 eV on average.", "Coordinates of k are in the reciprocal axes of the conventional cell.", "The remaining notes are on the crystal's structure and ground state.", "The gap of a halide in r²SCAN+rVV10 is typically 25 to 35% too narrow, by our tests.", "With spin–orbit coupling a gap in r²SCAN+rVV10 is usually too narrow, so it needn't be nearer the real one than the gap without."], "caution": "Some of these results are doubtful; see the notes after them.", "values": {"refractive_index_at_long_wavelengths": 2.3, "electronic_permittivity": 5.67, "refractive_index_at_589_nm": 2.47, "refractive_index_at_589_nm_by_polarisation": {"at 3° from c": 3.47, "at 55° from a": 1.76, "at 32° from b": 2.16}, "birefringence_at_long_wavelengths": 1.439, "birefringence_at_589_nm": 1.706, "abbe_number": null, "onset_of_direct_absorption_at_1_per_μm_eV": 1.46, "onset_above_band_gap_eV": 0.15, "onset_of_direct_absorption_at_10_per_μm_eV": 1.68, "direct_absorption_at_589_nm_per_μm": 27, "efficiency_of_an_ideal_solar_cell_0.5_μm_thick_by_direct_absorption_percent": 28.3}, "structure": {"cell": {"a": 6.062, "b": 6.607, "c": 5.801, "alpha": 75.94, "beta": 59.71, "gamma": 68.51}, "sites": [["Hg", "1a", 0, 0, 0], ["Hg", "1b", 0, 0, 0.5], ["Ge", "2i", 0.2578, 0.2711, 0.2649], ["F", "2i", 0.0882, 0.5453, 0.2332], ["F", "2i", 0.4775, 0.2325, -0.074], ["F", "2i", 0.5297, 0.7184, 0.6237]], "relaxed_in": "r²SCAN+rVV10", "starting_structure": "a calculated one from the Alexandria database"}, "ground_state": {"method": "r²SCAN+rVV10", "program": "dft", "energy_above_hull_meV_per_atom": 58, "magnetic_order": "none"}, "notes_on_the_results": {"notes": ["Every transition is moved up by 0.17 eV, which makes the least direct gap 1.46 eV, as in HSE06. The band gap in HSE06 is 1.31 eV, and without phonons nothing is absorbed between the two.", "The transition across r²SCAN+rVV10's least direct gap, at the zone-boundary point k = (0.5, 0, 0), is allowed: its Kane energy 2|p|²/m is 6.32 eV, as a mean over polarisations.", "Some polarisation reaches 1 per μm at 1.46 eV, and at 3.51 eV all of them do, a spread of 2.05 eV. The first polarisation lies along c and the last at 46° from a, 86° apart.", "Up to 8 eV, the mean ε₂, smoothed by 0.1 eV, has peaks of 8.8 at 2.0 eV, 4.7 at 5.0 eV, 2.6 at 6.2 eV and 2.7 at 7.4 eV.", "Light of 589 nm lies above the direct gap, so the index there is the real part of a complex one, which we haven't tested and which can change fast with the wavelength. The mean index doesn't rise from 656 nm to 486, where it is 2.80 and 1.76, so it has no Abbe number.", "The mean indices, the absorption, its onsets and the efficiency are from n and k averaged over the three principal polarisations, whose permittivities are the eigenvalues of the complex tensor. The electronic permittivity is the mean of those eigenvalues in the static limit, and so needn't be the mean index squared. At 589 nm the three polarisations have indices of 1.76, 2.16 and 3.48, and coefficients 4πk/λ of 0.21, 0.40 and 80 per μm. The onsets that are given for single polarisations are for linear ones, which needn't be these. Where the polarisations differ much, a real film or powder can be far from their mean, depending on its grains' size and orientation. Strong transitions at lower photon energies push at least one polarisation's ε₁ near or below zero there. Local fields and those transitions' lifetimes would move and weaken that resonance, so the values at this wavelength are only rough.", "Sunlight (AM1.5G) offers 35.6 mA/cm² above the band gap of 1.31 eV, of which a film 500 nm thick on a mirror, with no reflection at its front, absorbs 30.4 by direct transitions. With only the radiative loss of a perfect absorber with that gap, a film's efficiency would be 28.3%.", "Spin–orbit coupling, which is left out, narrows the least direct gap by 0.16 eV, and may move the onsets by as much.", "The remaining notes are on the crystal's structure and ground state.", "The crystal's relaxation moved far from the starting structure."]}, "run_times": {"this_property": ["HSE06 single point with band energies (10 atoms, 100 k-points, bands at 2 k-points): 17 s on 16 vCPUs (AMD EPYC).", "r²SCAN+rVV10 single point with independent-particle optics (10 atoms, 100 k-points, 92 bands, k·p interpolation between the k-points): 68 s on 4 vCPUs (Intel Xeon).", "r²SCAN+rVV10 single point with independent-particle optics (10 atoms, 100 k-points, 1 k-point for the optics, 15 empty bands): 35 s on 4 vCPUs (Intel Xeon).", "Together these used 11 vCPU-minutes."]}}